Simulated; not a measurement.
{"formula": "Ti5Ge3", "space_group": "I4/mcm", "property": "electric field gradients and quadrupole couplings", "method": {"name": "r²SCAN", "program": "dft", "known_error": "In our tests on 74 crystals, none a known magnet or with a U, 83 quadrupole couplings lay typically 10% from the measured ones, but small ones can be far off, and in four salts with nearly degenerate d orbitals Fe's Mössbauer splittings were mostly 1.6 to 3 times too large."}, "notes": ["The gradients are for atoms at rest. Vzz is the tensor's principal value of largest size. A coupling is the size of eQVzz/h, for the isotope's tabulated quadrupole moment Q (Stone, IAEA, INDC(NDS)-0833, 2021). A site's number counts its element's sites in the structure's order.", "The gradients are those of the magnetic state, whose order, uneven filling of the orbitals or slight distortion can give a site a gradient or an asymmetry that the structure's symmetry forbids. Where it makes a site's atoms differ, the largest is given. An NQR line leaves out the hyperfine field of that order, which would split it."], "caution": "Some of these results are doubtful; see the notes after them.", "structure": {"cell": {"a": 6.655, "c": 11.617}, "sites": [["Ti", "4c", 0, 0, 0], ["Ti", "16l", 0.1629, 0.6629, 0.1531], ["Ge", "4a", 0, 0, 0.25], ["Ge", "8h", 0.3638, 0.8638, 0]], "relaxed_in": "r²SCAN", "starting_structure": "a calculated one from the Alexandria database"}, "values": {"sites": {"Ti1": {"Vzz_1e21_V_per_m2": 4.86, "asymmetry": 0.0, "Vzz_axis": "along c", "isotope": "49Ti", "quadrupole_coupling_size_MHz": 29.0, "highest_NQR_line_MHz": 6.22}, "Ti2": {"Vzz_1e21_V_per_m2": 0.52, "asymmetry": 0.66, "Vzz_axis": "at right angles to c", "isotope": "49Ti", "quadrupole_coupling_size_MHz": 3.09, "highest_NQR_line_MHz": 0.633}, "Ge1": {"Vzz_1e21_V_per_m2": 2.59, "asymmetry": 0.0, "isotope": "73Ge", "quadrupole_coupling_size_MHz": 12.3, "highest_NQR_line_MHz": 2.04}, "Ge2": {"Vzz_1e21_V_per_m2": 7.38, "asymmetry": 0.74, "isotope": "73Ge", "quadrupole_coupling_size_MHz": 35.0, "highest_NQR_line_MHz": 5.57}}}, "ground_state": {"method": "r²SCAN", "program": "dft", "energy_above_hull_meV_per_atom": 66, "magnetic_order": "antiferromagnetic"}, "notes_on_the_results": {"notes": ["At Ge1 and Ge2, a coarser mesh of k-points may change the gradient by up to a quarter, or by 0.04 × 10²¹ V/m² where it is small.", "The remaining notes are on the crystal's structure and ground state.", "The crystal lies 66 meV per atom above another structure of this formula, a measured one (COD 1539020) in space group P6_3/mcm.", "DFT often gives a metal weak moments that the real one lacks, so this one's may not be real."]}, "run_times": {"this_property": ["r²SCAN single point with electric field gradients, 2 runs (32 atoms, spin-polarised): 38 s (100 k-points) and 45 s (192 k-points) on 16 vCPUs (AMD EPYC)."]}}